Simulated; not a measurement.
{"formula": "ScSeS", "space_group": "P-1", "property": "Seebeck coefficient against doping and temperature", "of": {"carriers": "holes"}, "method": {"name": "Boltzmann equation at a constant relaxation time, on HSE06's bands with spin–orbit coupling, as our own script fitted them to its levels and r²SCAN's", "program": "The DFT code and BoltzTraP2 26.3.1", "known_error": "In our only tests with gaps over 1 eV in r²SCAN, on three oxides and TiCoSb, whose gaps reach 2.2 eV, it fell short of all 14 measured coefficients, typically by a third."}, "notes": ["BoltzTraP2 interpolated the bands from 695 k-points that symmetry leaves distinct, and misses further points near the edges by about 1 meV.", "Each mass is that of one parabolic band with as many holes and the same conductivity or Seebeck coefficient.", "The values without an axis are for grains of all orientations side by side. In so low a symmetry the axes are the conductivity's principal ones, which are found anew at each doping and temperature.", "While one sign of carrier conducts, the coefficient depends on how the relaxation time changes with energy, and not on its length. The second set of values has scattering in proportion to the density of states, which in doped crystals missed measurements by more, nearly always falling short, and sometimes had the wrong sign.", "The highest power factor is sought among the dopings of 10¹⁷ to 10²¹ per cm³ that give the coefficient the carriers' own sign, and leave the Fermi level within 0.5 eV of the gap.", "Doping only moves the Fermi level in the static crystal's bands, which is crude at 10²¹ per cm³. Phonon drag and polarons are left out, and whether the crystal can be so doped or so heated isn't calculated.", "The remaining notes are on the crystal's structure and ground state.", "The gap in r²SCAN is typically 20 to 30% too narrow, by our tests."], "values": {"net_doping_per_cm3": [1e+18, 1e+19, 1e+20, 1e+21], "seebeck_coefficient_microvolt_per_K": {"300 K": [541, 345, 161, 45], "600 K": [629, 432, 238, 85], "900 K": [681, 483, 288, 115]}, "seebeck_coefficient_with_scattering_by_density_of_states_microvolt_per_K": {"300 K": [479, 286, 125, 14], "600 K": [579, 382, 193, 41], "900 K": [629, 431, 237, 67]}, "seebeck_coefficient_by_axis_microvolt_per_K": {"best conducting": {"300 K": [540, 344, 161, 49], "600 K": [631, 434, 241, 90], "900 K": [685, 487, 292, 118]}, "second": {"300 K": [543, 347, 161, 34], "600 K": [623, 425, 231, 66], "900 K": [668, 470, 274, 96]}, "third": {"300 K": [545, 349, 166, 43], "600 K": [636, 438, 246, 93], "900 K": [697, 500, 305, 145]}}, "conductivity_over_relaxation_time_1e18_per_ohm_m_s": {"300 K": [0.06, 0.6, 5.7, 46], "600 K": [0.054, 0.53, 5.2, 45], "900 K": [0.049, 0.49, 4.8, 42]}, "conductivity_over_relaxation_time_by_axis_1e18_per_ohm_m_s": {"best conducting": {"300 K": [0.13, 1.3, 12, 100], "600 K": [0.11, 1.1, 11, 98], "900 K": [0.1, 1.0, 10, 93]}, "second": {"300 K": [0.047, 0.47, 4.5, 33], "600 K": [0.042, 0.41, 4.0, 30], "900 K": [0.036, 0.36, 3.5, 27]}, "third": {"300 K": [0.0064, 0.064, 0.6, 5.4], "600 K": [0.006, 0.06, 0.59, 5.3], "900 K": [0.0057, 0.057, 0.57, 5.4]}}, "fermi_level_below_the_valence_band_top_eV": {"300 K": [-0.1, -0.04, 0.04, 0.23], "600 K": [-0.25, -0.13, 0.0, 0.22], "900 K": [-0.43, -0.25, -0.06, 0.2]}, "conductivity_mass_in_electron_masses": {"300 K": [0.47, 0.47, 0.5, 0.61], "600 K": [0.53, 0.53, 0.54, 0.63], "900 K": [0.58, 0.58, 0.59, 0.67]}, "seebeck_mass_in_electron_masses": {"300 K": [1.5, 1.5, 1.5, 1.5], "600 K": [1.4, 1.4, 1.4, 1.5], "900 K": [1.4, 1.4, 1.4, 1.4]}, "highest_power_factor_over_relaxation_time_1e10_W_per_m_K2_s": {"300 K": 15, "600 K": 36, "900 K": 59}, "doping_at_that_power_factor_per_cm3": {"300 K": 1e+20, "600 K": 4e+20, "900 K": 6e+20}, "seebeck_coefficient_at_that_power_factor_microvolt_per_K": {"300 K": 153, "600 K": 143, "900 K": 153}, "gap_of_these_bands_eV": 1.94}, "structure": {"cell": {"a": 3.892, "b": 5.166, "c": 6.981, "alpha": 70.28, "beta": 77.33, "gamma": 87.69}, "sites": [["Sc", "2i", 0.2078, 0.1741, 0.1787], ["Se", "2i", 0.3939, 0.7741, 0.5253], ["S", "2i", 0.2039, 0.7188, 0.0767]], "relaxed_in": "r²SCAN", "starting_structure": "a calculated one from the Alexandria database"}, "ground_state": {"method": "r²SCAN", "program": "dft", "energy_above_hull_meV_per_atom": 67, "magnetic_order": "none"}, "notes_on_the_results": {"notes": ["The bands are r²SCAN's, corrected by a fit to HSE06's own levels at 69 k-points. Near the edges the fit misses a point that is left out of it by about 3 meV, on average.", "The bands have a gap of 1.94 eV, against a gap of 1.32 eV in r²SCAN with spin–orbit coupling.", "Within 0.3 eV of their top, the valence bands have maxima at a point near k = (0.19, 0.47, 0.38) (2 valleys). Here k is in the reciprocal axes of the conventional cell. Valleys with a barrier of under 15 meV between them count as one."]}, "run_times": {"this_property": ["r²SCAN+SOC single point with band energies, 8 runs (6 atoms, 72 k-points): from 4 s (bands at 26 k-points) to 26 s (bands at 132 k-points) on 16 vCPUs, summing to 1.9 min.", "Gaussian-process model of a hybrid's correction to the bands, 3 runs: 2 s each on 4 vCPUs (Intel Xeon), summing to 6 s.", "HSE06+SOC single point with band energies, 2 runs (6 atoms, 48 k-points, light settings): 48 s (bands at 24 k-points) and 55 s (bands at 19 k-points) on 16 vCPUs.", "BoltzTraP2, band interpolation and Boltzmann transport (6 atoms, 6 bands, 695 irreducible k-points): 13 s on 4 vCPUs (Intel Xeon).", "BoltzTraP2, band interpolation and search for valleys (6 atoms, 6 bands, 695 irreducible k-points): 11 s on 4 vCPUs (Intel Xeon).", "Together these used 59 vCPU-minutes."]}}